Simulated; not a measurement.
{"formula": "SnGe4Te4Se", "space_group": "R3m", "property": "electronic permittivity and Born charges", "method": {"name": "HSE06 perturbation theory, with the ions held, on the structure from r²SCAN+rVV10", "program": "dft", "known_error": "In our tests of HSE06 on 19 crystals without moments, the electronic permittivity was typically 2% from the measured one, and at worst 35% too low."}, "notes": ["The structure's stability wasn't tested in HSE06.", "The values leave out spin–orbit coupling.", "The remaining notes are on the crystal's structure and ground state.", "Without spin–orbit coupling, a narrow gap in r²SCAN+rVV10 of a compound of Sb, Te, Hg or Tl can be too wide as well as too narrow."], "caution": "Some of these results are doubtful; see the notes after them.", "structure": {"cell": {"a": 4.179, "c": 54.037}, "sites": [["Sn", "3a", 0, 0, 0], ["Ge", "3a", 0, 0, 0.1965], ["Ge", "3a", 0, 0, 0.3971], ["Ge", "3a", 0, 0, 0.5959], ["Ge", "3a", 0, 0, 0.7969], ["Te", "3a", 0, 0, 0.0909], ["Te", "3a", 0, 0, 0.2897], ["Te", "3a", 0, 0, 0.4907], ["Te", "3a", 0, 0, 0.8902], ["Se", "3a", 0, 0, 0.6934]], "relaxed_in": "r²SCAN+rVV10", "starting_structure": "a calculated one from the Materials Project"}, "values": {"electronic_permittivity": null, "refractive_index": null, "principal_refractive_indices": null, "birefringence": null, "reflectance_below_the_gap": null, "electronic_polarisability_Å3_per_formula_unit": null, "electronic_permittivity_tensor": null, "born_charges_e": null}, "ground_state": {"method": "r²SCAN+rVV10", "program": "dft", "energy_above_hull_meV_per_atom": 33, "magnetic_order": "none"}, "notes_on_the_results": {"notes": ["Those differ slightly, which adds to the error of any difference between the runs, and can by itself fail a check.", "The numbers that follow are only as calculated, and are too unsure to count as results. The response to a field didn't converge with the k-points of our usual mesh, and no finer one was run.", "Electronic permittivity ε∞, with the ions held: 26.22 in the plane of a and b and 22.13 along c, with a mean of 24.86. Well below the gap and above the vibrations, the mean gives a refractive index of 4.986, and the birefringence is 0.416, with the lower index for a field along c.", "Born charges in e, as means over directions, with their range over an element's sites: Sn +4.68, Ge +4.56 to +4.96, Te −4.86 to −4.48, Se −5.13.", "Where the gap without exact exchange is narrow or closed, as it is here, HSE06's electronic permittivity can be far off."]}, "run_times": {"this_property": ["HSE06 single point (10 atoms, 49 k-points): 27 s on 16 vCPUs (Intel Xeon).", "HSE06 DFPT permittivity and Born charges with their ground state (10 atoms, 49 k-points): 11 min on 32 vCPUs (AMD EPYC).", "r²SCAN DFPT permittivity and Born charges with their ground state (10 atoms, 49 k-points): 2.4 min on 16 vCPUs (Intel Xeon).", "r²SCAN DFPT permittivity and Born charges with their ground state (10 atoms, 169 k-points, 289-point k-mesh for the density and further k-points of its own for the field's response): 16 min on 4 vCPUs (Intel Xeon Platinum 8259CL).", "Together these used 7.8 vCPU-hours."]}}